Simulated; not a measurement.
{"molecule": "VH(OEt)3", "what": "The cross section and rate for the ionisation of triethoxohydridovanadium by electrons, with its polarisability, in the gas", "formula": "C6H16O3V", "ligands": {"OEt": "ethoxo"}, "about": "Each species is calculated as one molecule in vacuum, in its lowest form found. Molecules are chosen to fill series, and some have never been made.", "series": ["The ions of VHX3, in the gas"], "method": {"structure": "The lowest form found of the neutral, a doublet, from starts that the learned potential OrbMol-v2 proposed. It was relaxed in ωB97X-D3(BJ), in PySCF.", "cross_section": "The binary-encounter-Bethe (BEB) model of Kim and Rudd (Phys. Rev. A 50, 3954), a formula with no fitted constant, on the binding and kinetic energies of Hartree–Fock orbitals from PySCF 2.15.1. Those are in def2-TZVP. The level with the largest share (22%) of the orbital that ωB97X-D3(BJ)'s ion lacks is moved to ωB97M-V's vertical ionisation energy, as is any that lies above that, and the others keep Hartree–Fock's energies, which are often too deep. The rates depend strongly on those levels, so they're rougher than the peak. It's the total over all the ions that a collision gives, but leaves out excitation followed by autoionisation. Orbitals of like energies are listed together. Atoms beyond Ne have that basis uncontracted, and SBKJC core potentials, after Huo and Kim (Chem. Phys. Lett. 319, 576). Ionisation from those cores is left out.", "on_G₀W₀'s_levels": "The same sum, on ωB97X-D3(BJ)'s orbitals in that basis, with their binding energies from PySCF's G₀W₀ (density-fitted, by analytic continuation), and with no level moved. Each estimates a band of the photoelectron spectrum, without spin–orbit coupling, though beyond about 20 eV a real band often breaks up into satellites. Levels that DFT puts deeper than 40 eV only keep DFT's energies, and are marked so. A level's make-up is Löwdin's, in the free atoms' orbitals. Each spin has levels of its own, which only roughly stand for the ion's multiplets.", "dipole_and_polarisability": "ωB97M-V without its VV10 term, in PySCF, with all electrons in x2c-TZVPPall and diffuse functions. The polarisability is the electronic part alone, from the dipole in small static fields."}, "checks_against_measurements": ["On 1 measured peak cross section of a transition metal's compound, BEB on Hartree–Fock's levels is off by 0.30 Å² (2.0%), but that is too few to judge. BEB on G₀W₀'s levels is off by 9.7%.", "The rates, and the cross sections away from the peak, aren't checked.", "On 23 measured first photoelectron bands of transition metals' compounds (mostly closed shells), G₀W₀ is off by a mean of 0.25 eV (2.6%) and at most 0.7 eV, which passes the limit of 5% that was set beforehand. Their deeper levels aren't checked.", "On 16 measured polarisabilities (of hydrides, halides, three metallocenes and OsO4), ωB97M-V is off by a mean of 0.31 Å³ (3.6%), which passes the limit of 6% that was set beforehand, as do its trends. It had no case like this one, so this counts as unchecked."], "vertical_ionisation_energy_eV": {"ωB97M-V": 7.71, "PBE0-D3(BJ)": 7.51, "r²SCAN-D4": 6.98, "B2GP-PLYP-D3(BJ)": 6.86}, "Hartree–Fock_orbitals_[binding_eV,kinetic_eV,electrons]": [[11.5, 61.0, 1, "moved to the ionisation energy"], [11.8, 54.3, 3], [12.0, 50.9, 2], [12.1, 35.9, 2], [12.4, 49.3, 1], [12.5, 46.3, 3], [12.8, 51.9, 1], [12.9, 46.0, 1], [13.8, 51.3, 1], [14.3, 34.0, 5], [14.6, 35.1, 5], [14.6, 38.3, 1], [15.4, 65.1, 1], [15.7, 44.1, 1], [15.9, 49.1, 2], [16.0, 45.1, 1], [16.5, 46.7, 2], [17.2, 40.7, 3], [17.4, 42.2, 2], [17.7, 33.1, 4], [17.9, 38.6, 2], [18.0, 67.2, 1], [22.7, 40.5, 6], [27.4, 40.3, 6], [35.9, 71.5, 6], [56.4, 74.9, 2], [58.9, 74.8, 2], [60.6, 75.8, 2], [90.2, 41.5, 1], [92.7, 41.6, 1], [306.1, 436.0, 12], [559.1, 794.4, 6]], "BEB_cross_section_Å²": {"8 eV": 0.0211, "10 eV": 0.18, "12 eV": 0.347, "15 eV": 1.87, "20 eV": 6.44, "30 eV": 14.0, "50 eV": 21.1, "70 eV": 23.1, "100 eV": 23.2, "200 eV": 19.2, "500 eV": 11.6, "1000 eV": 7.15}, "its_peak": {"eV": 84, "Å²": 23.4}, "BEB_rate_coefficient_for_Maxwellian_electrons_m³_per_s": {"kT = 2 eV": {"value": 3.7e-16, "with_the_methods'_highest_and_lowest_ionisation_energies": [3.7e-16, 5.1e-16]}, "kT = 3 eV": {"value": 3.1e-15, "with_the_methods'_highest_and_lowest_ionisation_energies": [3.1e-15, 3.6e-15]}, "kT = 5 eV": {"value": 2.3e-14, "with_the_methods'_highest_and_lowest_ionisation_energies": [2.3e-14, 2.4e-14]}, "kT = 10 eV": {"value": 1.4e-13, "with_the_methods'_highest_and_lowest_ionisation_energies": [1.4e-13, 1.4e-13]}}, "on_G₀W₀'s_levels": {"G₀W₀_levels_[binding_eV,kinetic_eV,electrons,make-up]": [[8.0, 118.4, 1, "59% V 3d, 29% O 2p"], [10.4, 57.5, 4, "65% O 2p"], [10.5, 58.4, 1, "66% O 2p"], [10.6, 36.0, 1, "57% H 1s"], [10.6, 47.9, 1, "37% H 1s, 35% O 2p"], [10.8, 54.4, 3, "39% O 2p, 25% H 1s"], [11.2, 53.9, 2, "44% O 2p, 24% C 2p"], [11.6, 52.2, 1, "36% O 2p, 30% C 2p"], [11.7, 54.4, 1, "32% C 2p, 26% O 2p"], [13.4, 35.6, 8, "46% C 2p, 33% H 1s"], [13.6, 34.9, 4, "48% C 2p, 34% H 1s"], [14.3, 44.0, 4, "52% C 2p, 31% O 2p"], [14.8, 45.5, 2, "49% C 2p, 32% O 2p"], [15.7, 41.6, 4, "41% C 2p, 33% O 2p"], [16.0, 39.9, 3, "44% C 2p, 29% O 2p"], [16.2, 29.6, 2, "56% C 2p, 23% H 1s"], [16.2, 36.1, 3, "49% C 2p, 23% O 2p"], [20.3, 42.1, 6, "31% C 2s, 30% H 1s"], [23.9, 42.1, 6, "50% C 2s, 26% H 1s"], [30.1, 71.4, 6, "64% O 2s"], [48.5, 73.8, 2, "98% V 3p", "DFT's"], [50.2, 74.0, 4, "97% V 3p", "DFT's"], [77.2, 40.9, 2, "97% V 3s", "DFT's"], [280.2, 435.5, 12, "99% C 1s", "DFT's"], [522.9, 793.8, 6, "100% O 1s", "DFT's"]], "BEB_cross_section_Å²": {"10 eV": 0.0827, "12 eV": 0.85, "15 eV": 3.29, "20 eV": 9.09, "30 eV": 17.8, "50 eV": 25.3, "70 eV": 27.2, "100 eV": 27.0, "200 eV": 22.1, "500 eV": 13.3, "1000 eV": 8.12}, "its_peak": {"eV": 80, "Å²": 27.4}, "BEB_rate_coefficient_for_Maxwellian_electrons_m³_per_s": {"kT = 2 eV": 5.4e-16, "kT = 3 eV": 4.7e-15, "kT = 5 eV": 3.2e-14, "kT = 10 eV": 1.8e-13}, "agreement": "Its first level, at 8.02 eV, is 4% above ωB97M-V's vertical ionisation energy. Its peak is 17% above that on Hartree–Fock's levels, and its rate at kT = 3 eV is 50% above theirs."}, "in_ωB97M-V": {"dipole_moment_D": 1.32, "mean_polarisability_Å³": 19.2}, "atoms_in_ωB97X-D3(BJ)_Å": "V 0.000 0.000 0.000; H -1.136 -1.026 -0.550; C -1.336 1.611 -3.037; C -0.424 2.125 -1.935; O 0.320 1.068 -1.347; H -0.751 1.094 -3.812; H -2.072 0.900 -2.631; H -1.878 2.448 -3.507; H -1.009 2.638 -1.150; H 0.301 2.852 -2.340; C -3.275 1.277 0.670; C -2.291 0.669 1.656; O -0.949 0.855 1.235; H -3.075 2.351 0.535; H -4.310 1.160 1.030; H -3.193 0.779 -0.310; H -2.396 1.148 2.646; H -2.500 -0.407 1.789; C 0.235 -2.003 2.641; C 1.459 -1.895 1.745; O 1.257 -1.031 0.641; H -0.032 -1.020 3.058; H -0.628 -2.386 2.072; H 0.432 -2.694 3.475; H 1.735 -2.885 1.345; H 2.324 -1.517 2.316", "run_times": ["ωB97X-D3(BJ) relaxations of a neutral species, with its vibrations, and its single points in four functionals and with spin–orbit coupling, and its ions at that structure, its Hartree–Fock orbitals and its dipole in small fields, in PySCF (26 atoms): 2,514 s on 16 vCPUs (Intel Xeon).", "ωB97X-D3(BJ) single points of a neutral and its cation, with the neutral's Hartree–Fock orbitals and G0W0 levels, in PySCF (26 atoms): 1,607 s on 16 vCPUs (AMD EPYC)."]}